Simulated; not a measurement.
{"formula": "TbDyS2Cl2", "space_group": "Pmm2", "property": "refractive index and optical absorption", "method": {"name": "r²SCAN+rVV10 by independent particles, moved to HSE06's gap, without excitons, local fields, phonons or spin–orbit coupling", "program": "our DFT code", "known_error": "We have no test with 4f electrons held in the core, and in our tests on 54 other crystals with direct gaps over 1.2 eV, it missed the refractive index measured below the gap by 3% on average."}, "notes": ["Local fields would lower the index and the absorption most for light polarised perpendicular to its layers. In our tests on four layered semiconductors, that index less the one within the layers was 0.2 to 0.6 too high, so a large birefringence may be half the real one, and a small one many times too small or of the wrong sign. The 4f electrons of Tb and Dy are held in the core, so every transition from or to them is missing, and the real crystal can absorb light below these onsets.", "The onsets share the error of HSE06's gap. In our tests on six semiconductors with 4f electrons in the core, HSE06's gap was narrower than the measured one, mostly an edge of absorption, by 0.35 eV on average and by up to 0.6.", "The remaining notes are on the crystal's structure and ground state.", "Tb and Dy are calculated as trivalent, with their 4f electrons held in the core, so those moments and levels are left out. Their PAW files are pslibrary's, regenerated with an added f projector that was set by agreement with VASP.", "The gap in r²SCAN+rVV10 is usually too narrow, but the 4f levels that are left out, above all Pr's and Tb's, can really lie inside a wide gap, and make the real one narrower still."], "caution": "The crystal's structure or ground state is in some doubt; see the notes after the results.", "values": {"refractive_index_at_long_wavelengths": 2.1, "electronic_permittivity": 4.4, "refractive_index_at_589_nm": 2.18, "refractive_index_at_589_nm_by_polarisation": {"along a": 2.17, "along b": 2.29, "along c": 2.07}, "birefringence_at_long_wavelengths": 0.18, "birefringence_at_589_nm": 0.226, "abbe_number": 19, "onset_of_direct_absorption_at_1_per_μm_eV": 4.28, "onset_above_band_gap_eV": 0.51, "onset_of_direct_absorption_at_10_per_μm_eV": 4.43, "direct_absorption_at_589_nm_per_μm": 0, "efficiency_of_an_ideal_solar_cell_0.5_μm_thick_by_direct_absorption_percent": 0.0}, "structure": {"cell": {"a": 4.003, "b": 5.343, "c": 7.423}, "sites": [["Tb", "1a", 0, 0, 0], ["Dy", "1d", 0.5, 0.5, 0.3153], ["S", "1b", 0, 0.5, 0.0632], ["S", "1c", 0.5, 0, 0.2548], ["Cl", "1b", 0, 0.5, 0.5512], ["Cl", "1c", 0.5, 0, 0.762]], "relaxed_in": "r²SCAN+rVV10", "starting_structure": "a calculated one from the Open Quantum Materials Database"}, "ground_state": {"method": "r²SCAN+rVV10", "program": "our DFT code", "energy_above_hull_meV_per_atom": 27, "magnetic_order_without_4f_moments": "none"}, "notes_on_the_results": {"notes": ["Every transition is moved up by 0.63 eV, which makes the least direct gap 3.78 eV, as in HSE06. That is also its band gap, to within 0.02 eV.", "The transition across r²SCAN+rVV10's least direct gap, at Γ, is forbidden or nearly so: its Kane energy 2|p|²/m is under 0.01 eV. The first transition at that point whose mean Kane energy is 1 eV or more lies 0.55 eV higher.", "Direct absorption that is under 1 per μm, but can still matter in a thick piece, begins at the least direct gap of 3.78 eV.", "Some polarisation reaches 1 per μm at 4.27 eV, and at 4.40 eV all of them do, a spread of 0.13 eV. By axis, it is first reached at 4.27 eV along a, 4.32 eV along b and 4.40 eV along c.", "Up to 11 eV, the mean ε₂, smoothed by 0.1 eV, has peaks of 5.7 at 4.8 eV, 5.0 at 7.1 eV and 6.6 at 8.6 eV.", "The remaining notes are on the crystal's structure and ground state.", "The crystal's relaxation moved far from the starting structure."]}, "run_times": {"this_property": ["Our DFT code, HSE06 single point with band energies (6 atoms, 32 k-points, bands at 2 k-points): 31 s on 16 vCPUs (Intel Xeon).", "Our DFT code, r²SCAN+rVV10 single point with independent-particle optics (6 atoms, 108 k-points, 64 bands, k·p interpolation between the k-points): 80 s on 4 vCPUs (Intel Xeon).", "Our DFT code, r²SCAN+rVV10 single point with independent-particle optics (6 atoms, 108 k-points, 1 k-point for the optics, 24 empty bands): 27 s on 4 vCPUs (Intel Xeon).", "Together these used 15 vCPU-minutes."]}}